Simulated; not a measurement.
{"fragment": "Ta(CH3)3", "formula": "TaC3H9", "face": "TaSi₂(10-12)", "about": "Part of a network of reactions for the thermal atomic layer deposition of TaSi2 on itself. The slab was cut from the crystal at rev-vdW-DF2's lattice (a = 4.800, c = 6.586 Å), and is 7.6 Å thick, with its lowest 52% of atoms held and Si outermost. In rev-vdW-DF2 it had the lowest surface energy of 24 endings of 6 low-index faces that aren't polar, each in its smallest cell, at chemical potentials midway between those of the film's equilibria with its two neighbouring solids. In rev-vdW-DF2's tests of this slab with Cl, CO and an adatom, a finer k-mesh than the energies' moved an energy of adsorption by up to 0.009 eV (0.6%), a wider cell (where the site was the same) by 0.01 eV (0.7%), and more held layers by 0.06 eV (3.8%), where the percentages are of those energies' mean size.", "method": "Plane-wave PAW DFT. rev-vdW-DF2 made the structures and vibrations, from starts that learned potentials proposed, and r²SCAN+rVV10, optB88-vdW and RPBE are single points on those structures. optB88-vdW is close kin to rev-vdW-DF2, so their agreement shows little, and RPBE has no dispersion, so it binds large fragments too weakly. A star marks what is adsorbed. Each fragment is alone in its cell on a clean face, where a film that grows is crowded and rough. Energies are electronic, with no zero-point energy unless they say so. The slab is Ta27Si60, with its lowest 45 atoms held, in a cell of 1.53 nm² by 25 Å, with a dipole correction. Its k-mesh is 2×2 shifted for structures and 3×3 shifted for energies, which are extrapolated from a Gaussian smearing of 0.2 eV. Each energy had a search for lower electronic states. rev-vdW-DF2's also tested for a magnet, and the other methods have spin only where it found one. Free molecules and solids were relaxed in rev-vdW-DF2 too, in cells and meshes of their own, and each method has one cutoff for them and the slab. Atoms count as bonded within 1.22 times the sum of their covalent radii plus 0.1 Å, and hollows of different stacking aren't told apart. Wavenumbers are with the slab held still, so by the reduced mass the stretch of a bond to one of its atoms is too low, by up to about half where that atom is much the lighter.", "search": "The learned potential PET-MAD relaxed 112 starts, which were made by docking it at random sites. It then tried 64 changes to the lowest. Another learned potential relaxed 144 more starts. DFT relaxed 5 of the proposed structures.", "known_errors": ["Against 9 binding energies of H, O and small molecules on Ru, Rh and Ir, derived from measurements, the mean absolute error was 0.33 eV (29% of the mean size) in rev-vdW-DF2, 0.49 (43%) in r²SCAN+rVV10, 0.33 (29%) in optB88-vdW and 0.29 (25%) in RPBE. In rev-vdW-DF2, all of them were too strong. RPBE's error is mostly that of NH₃ and two alkanes, which it binds too weakly or not at all. In rev-vdW-DF2, 7 differences between them of over 0.2 eV (0.61 on average) were 25% off, and 100% had the right sign. So rev-vdW-DF2 missed our pass mark (0.2 eV and 25%, with differences under 50% off and 85% right in sign). Trends between faces are barely tested. No measured case had a halogen, a precursor or a large ligand, or was on Mo or a compound.", "In all 26 whole reactions that were checked against tabulated enthalpies (of metal halides, carbonyls and RuO₄), all four methods put the way from the gaseous precursor to the film too far uphill, by a mean 1.6 to 1.9 eV a molecule (47% to 57% of the mean size). Their spread doesn't show this error, and how it's shared among the steps is unknown.", "A random 75 early fragments were searched again, about three times as hard and from another seed. In rev-vdW-DF2 that found a state over 0.1 eV lower (3% of a mean formation energy) in 6 of them, by at most 0.8 eV. The larger ones among them had had about 50 to 65 starts on PET-MAD, where later ones have 112."], "first_starts_that_became_something_else_on_PET-MAD": {"Ta(CH3)2* + CH3*": 14, "Ta(CH3)* + 2 CH3*": 2}, "formation_energy_eV": {"reaction": "Ta(solid) + 3 CH4(g) → Ta(CH3)3* + 1.5 H2(g)", "rev-vdW-DF2": 1.55, "r²SCAN+rVV10": 1.36, "optB88-vdW": 1.55, "RPBE": 2.62, "range": "1.26 eV, 71% of their mean size (0.19 eV without RPBE)", "signs": "agree"}, "in_rev-vdW-DF2": {"bonded": "Ta to 4 Si and 2 Ta; C to 1 Ta (×2); H to 1 Ta (×2)", "bonds_to_the_slab_Å": {"Ta1–Si(s)": [2.58, 2.58, 2.73, 2.88], "Ta1–Ta(s)": [2.99, 3.26], "C2–Ta(s)": [2.6], "H3–Ta(s)": [2.21], "C6–Ta(s)": [2.52], "H9–Ta(s)": [2.2]}, "own_bonds_Å": {"Ta1–C2": 2.24, "Ta1–C6": 2.26, "Ta1–C10": 2.21}, "bader_charge_e": 0.04, "bader_charges_e": {"Ta1": 1.54, "C2": -0.49, "C6": -0.55, "C10": -0.44}, "work_function_eV": {"clean": 4.94, "with_it": 4.6}, "d_band_centre_of_the_bonded_atoms_when_clean_eV": 0.62, "largest_move_of_a_slab_atom_Å": 0.77, "wavenumbers_cm-1": "64 91 117 131 154 177 189 200 267 301 308 369 414 439 467 519 534 579 610 623 680 1144 1234 1245 1300 1309 1361 1378 1385 1390 2604 2626 2806 2895 2912 2961 2987 2991 3000", "poses_and_their_eV_above_it_on_the_structures_mesh": [["Ta to 4 Si and 2 Ta; C to 1 Ta (×2); H to 1 Ta (×2)", 0.0], ["Ta to 4 Si and 2 Ta; C to 1 Ta (×2); H to 1 Ta (×2)", 0.03], ["Ta to 3 Si and 2 Ta; C to 1 Ta; H to 1 Ta; C to 1 Si", 0.47]], "structure_Å": "Ta1 0.00 0.00 1.01; C2 0.43 2.02 1.90; H3 0.55 3.05 1.44; H4 1.33 1.91 2.52; H5 -0.46 2.16 2.53; C6 -1.82 -1.11 1.75; H7 -1.54 -2.03 2.29; H8 -1.89 -0.27 2.49; H9 -2.92 -1.24 1.52; C10 0.94 -0.87 2.82; H11 0.37 -0.59 3.73; H12 0.93 -1.97 2.75; H13 1.99 -0.56 2.98; Si(s) -0.19 -0.15 -1.56; Ta(s) -2.57 -1.13 -0.65; Ta(s) 0.60 2.40 -0.67; Si(s) 1.64 -1.74 -0.59; Si(s) 2.43 0.61 -0.07; Si(s) -1.91 1.39 -0.03"}, "notes_on_the_results": {"doubts": ["It moves an atom of the slab by 0.77 Å, so it doesn't simply lie on the face as that was cut."]}, "run_times": ["a search for a fragment's poses with the learned potential PET-MAD (100 atoms): 681 s on 16 vCPUs (AMD EPYC).", "relaxations with a learned potential, and not DFT (100 atoms): 31 s on one shared H100.", "rev-vdW-DF2 relaxation of a slab, 6 runs (87 to 100 atoms): 36 to 1,225 s each on 16 vCPUs (AMD EPYC, Intel Xeon).", "rev-vdW-DF2 single point on a slab, with a search for lower electronic states, 3 runs (87 to 100 atoms): 24 to 342 s each on 16 vCPUs (AMD EPYC).", "r²SCAN+rVV10 single point on a slab, with a search for lower electronic states, 2 runs (87 to 100 atoms): 135 to 202 s each on 16 vCPUs (AMD EPYC).", "optB88-vdW single point on a slab, with a search for lower electronic states, 2 runs (87 to 100 atoms): 43 to 69 s each on 16 vCPUs (AMD EPYC).", "RPBE single point on a slab, with a search for lower electronic states, 2 runs (87 to 100 atoms): 48 to 71 s each on 16 vCPUs (AMD EPYC).", "rev-vdW-DF2 force constants of an adsorbate by finite differences in the DFT code, 3 runs (100 atoms): 487 to 1,754 s each on 16 vCPUs (AMD EPYC, Intel Xeon)."]}